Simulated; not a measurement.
{"formula": "CuAlGeSe4", "space_group": "I-4", "property": "lattice thermal conductivity", "of": {"temperature_K": 300}, "method": {"name": "the phonons' Boltzmann equation with three-phonon, four-phonon and isotope scattering, and wave-like tunnelling between branches, on forces from r²SCAN", "program": "The DFT code, phono3py 4.13 and FourPhonon 1.3, with our own scripts for the force constants", "known_error": "In our test of r²SCAN near 300 K on 44 crystals that are bonded in three dimensions, it lay typically 13% above single crystals' measured values and 50% above polycrystals', and one in ten was off by a factor of 2."}, "notes": ["The crystal is taken as perfectly ordered, and any mixing of its elements on one kind of site, as in a solid solution, would usually lower the conductivity, and greatly if their masses differ widely.", "The conductivity is a mean over directions, for the perfect lattice as it is at 0 K, whether or not that survives to this temperature.", "The force constants were fitted to the forces in 206 randomly displaced supercells, with Born charges found by perturbation theory with r²SCAN.", "The strongest bonds set the cubic forces' share, which says little of a loosely held atom.", "The carriers' medians are weighted by the heat that each mode carries, and that of the free path needn't be the product of the other two. These medians follow whichever modes still carry the heat, so more scattering can raise them.", "Branches are counted from the lowest at each wavevector.", "The phonons' mesh has 1,694 wavevectors, and a listed mode's share of the heat is that of all its equivalent wavevectors together. The modes nearest Γ also stand for the longer waves that the mesh misses, so their shares, and those of the lowest frequencies, depend on the mesh.", "Tunnelling between branches is in the conductivity, and is left out of the shares of the heat and of the medians.", "The grains' walls are taken to scatter every phonon. The values by axis within one grain include tunnelling.", "Wavevectors q are in the reciprocal axes of the conventional cell.", "The remaining notes are on the crystal's structure and ground state.", "r²SCAN puts Cu's and Ag's filled d levels too high, so such a compound's gap is typically 0.6 to 1.1 eV too narrow, and can close."], "structure": {"cell": {"a": 5.526, "c": 10.735}, "sites": [["Cu", "2a", 0, 0, 0], ["Al", "2c", 0, 0.5, 0.25], ["Ge", "2b", 0, 0, 0.5], ["Se", "8g", 0.2359, 0.2582, 0.6312]], "relaxed_in": "r²SCAN", "starting_structure": "a calculated one from the Materials Project"}, "values": {"conductivity_W_per_m_K": 7.0, "conductivity_by_axis_W_per_m_K": {"a": 6.7, "b": 6.7, "c": 7.5}, "isotopically_pure_conductivity_W_per_m_K": 7.1, "conductivity_in_100_nm_grains_W_per_m_K": 3.3, "conductivity_by_axis_within_one_100_nm_grain_W_per_m_K": {"a": 3.2, "b": 3.2, "c": 3.4}, "frequency_below_which_heat_is_carried_in_100_nm_grains_cm-1": {"50%": 48, "90%": 83}, "percent_of_heat_by_the_lowest_three_branches_in_100_nm_grains": 87, "lattice_thermal_diffusivity_mm2_per_s": 4.3, "isochoric_heat_capacity_MJ_per_m3_K": 1.64, "heat_carriers": {"median_free_path_nm": 120, "median_speed_km_per_s": 2.3, "median_lifetime_ps": 48, "percent_of_heat_capacity_that_carries_half_the_heat": 0.94}, "frequency_below_which_heat_is_carried_cm-1": {"50%": 39, "90%": 61}, "percent_of_heat_by_frequency_cm-1": {"0 to 20": 14, "20 to 30": 20, "30 to 40": 18, "40 to 50": 20, "50 to 60": 16, "60 to 70": 5, "70 to 80": 1, "80 to 90": 1, "over 90": 4}, "percent_of_heat_by_branch": {"1": 39, "2": 31, "3": 24, "4": 1, "5": 1, "6": 1, "7 to 21": 4}, "modes_that_carry_the_most_heat": [{"branch": 3, "at": "q = (1/11, 0, 1/7)", "equivalent_wavevectors": 8, "frequency_cm-1": 29, "speed_km_per_s": 4.0, "lifetime_ps": 69, "percent_of_heat": 3.0}, {"branch": 3, "at": "q = (0, 0, 1/7)", "equivalent_wavevectors": 2, "frequency_cm-1": 17, "speed_km_per_s": 3.8, "lifetime_ps": 300, "percent_of_heat": 2.8}, {"branch": 1, "at": "q = (1/11, 0, 1/7)", "equivalent_wavevectors": 8, "frequency_cm-1": 14, "speed_km_per_s": 2.0, "lifetime_ps": 240, "percent_of_heat": 2.6}, {"branch": 3, "at": "q = (1/11, 0, 0)", "equivalent_wavevectors": 4, "frequency_cm-1": 20, "speed_km_per_s": 3.6, "lifetime_ps": 110, "percent_of_heat": 2.6}, {"branch": 1, "at": "q = (1/11, 0, 0)", "equivalent_wavevectors": 4, "frequency_cm-1": 15, "speed_km_per_s": 2.7, "lifetime_ps": 190, "percent_of_heat": 2.4}, {"branch": 2, "at": "q = (1/11, 0, 1/7)", "equivalent_wavevectors": 8, "frequency_cm-1": 20, "speed_km_per_s": 2.8, "lifetime_ps": 83, "percent_of_heat": 1.8}, {"branch": 3, "at": "q = (1/11, 1/11, 1/7)", "equivalent_wavevectors": 8, "frequency_cm-1": 39, "speed_km_per_s": 4.0, "lifetime_ps": 41, "percent_of_heat": 1.7}, {"branch": 1, "at": "q = (1/11, 1/11, 1/7)", "equivalent_wavevectors": 8, "frequency_cm-1": 19, "speed_km_per_s": 2.1, "lifetime_ps": 150, "percent_of_heat": 1.6}], "heat_capacity_weighted_anharmonic_linewidth_percent_of_frequency": 1.4, "cubic_forces_at_classical_thermal_displacements_percent_of_harmonic": 18, "four_phonon_percent_of_heat_carrying_phonons_scattering": 9, "tunnelling_percent_of_conductivity": 1}, "ground_state": {"method": "r²SCAN", "program": "dft", "energy_above_hull_meV_per_atom": 0, "magnetic_order": "none"}, "notes_on_the_results": {"notes": ["The conductivity would be 10% higher without four-phonon scattering, and unchanged in the relaxation-time approximation.", "Our own correction for the longest sound waves, which phono3py's mesh samples poorly, gives 10% of the conductivity.", "By the fitted force constants, the lowest optical mode at Γ is 77 cm⁻¹, moving the atoms mostly perpendicular to c, with 61% of its kinetic energy on Se and 33% on Cu; and the lowest mode of the waves that double the cell, at q = (1/2, 0, 1/2), is 54 cm⁻¹, with 61% of its kinetic energy on Se, 22% on Cu and 12% on Ge. A mode can be low because its atoms are heavy, so these shares needn't show which atom is held most loosely.", "A separate calculation of its harmonic spectrum, by frozen waves, found no imaginary mode at its own wavevectors."]}, "run_times": {"this_property": ["Drawing of randomly displaced supercells: 1 s on 4 vCPUs (AMD EPYC).", "r²SCAN single point, 52 runs: from 10 s (28 atoms, 18 k-points) to 30 s (35 atoms, 24 k-points) on 16 vCPUs, summing to 15 min.", "r²SCAN single point, 158 runs: from 19 s (21 atoms, 12 k-points) to 48 s (35 atoms, 9 k-points) on 4 vCPUs, summing to 90 min.", "r²SCAN DFPT permittivity and Born charges with their ground state (7 atoms, 128 k-points, further k-points of its own for the field's response): 20 s on 16 vCPUs (AMD EPYC).", "phono3py and FourPhonon, phonon Boltzmann transport with three-phonon scattering and randomly sampled four-phonon processes, after a fit of force constants to given forces (7 atoms, 1,694 three-phonon q-points): 4.1 min on 16 vCPUs (Intel Xeon).", "Together these used 11 vCPU-hours."]}}